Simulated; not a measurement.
{"formula": "EuDyCuS3", "space_group": "Pnma", "property": "surface energy and band edges", "of": {"face": "(1 0 0)", "termination": "S, with Dy at 0.70 Å and S at 1.50 Å beneath it as cut"}, "method": {"name": "r²SCAN on a slab, with HSE06 for the band edges that are marked so", "program": "our DFT code", "known_error": "Magnets with a gap are untested, and on ten faces of other crystals ionisation energies were on average 0.8 eV too low in r²SCAN and 0.4 eV off in HSE06, and up to 1.7 and 1.1 too low."}, "notes": ["The slab was started in the crystal's magnetic order, and no other was tried at the face.", "The band edges given are the crystal's own.", "The surface stress is rough: in our test on one face of a metal, it went from 0.8 to 1.9 N/m with the mesh and the thickness.", "The moments are sizes, for each element's outermost atoms, however deep those lie. Each is within a sphere whose radius is about 0.4 of its atom's shortest bond, so a change in that bond at the face changes the value by that alone.", "The cut isn't flat, but goes round some atoms.", "The cut breaks 8.0 Eu–S (3.02 Å), 4.0 Cu–S (2.32 Å) and 4.0 Dy–S (2.76 Å) bonds per nm², besides 8.0 Dy–Cu (3.26 Å) contacts, for the two new faces together.", "The slab's atoms weren't shaken in DFT, so any distortion that orders the orbitals at the face may have been missed. In our tests with a U on six faces whose ions have a choice of orbitals, shaking lowered two surface energies, by 12 and 23%.", "The band edges leave out the 4f levels of Dy, which may really lie in the gap and set the ionisation energy or the affinity.", "The slab is bare and stoichiometric. A learned potential (PET-OMat) chose its cut and starting positions, from which r²SCAN relaxed it, with its middle held. A reconstruction may have been missed.", "The remaining notes are on the crystal's structure and ground state.", "Dy is calculated as trivalent, with its 4f electrons held in the core, so their moment and levels are left out. Its PAW file is pslibrary's, regenerated with an added f projector that was set by agreement with VASP.", "r²SCAN can make the volume of a compound of divalent Eu 5% too small.", "r²SCAN puts europium's filled 4f states too high, so the real gap may be much wider than r²SCAN's.", "r²SCAN can choose the wrong magnetic order, or give one to a crystal that really has none."], "caution": "Some of these results are doubtful; see the notes after them.", "structure": {"cell": {"a": 10.229, "b": 3.897, "c": 12.779}, "sites": [["Eu", "4c", 0.2202, 0.25, 0.0005], ["Dy", "4c", 0.4802, 0.25, 0.7596], ["Cu", "4c", 0.2684, 0.25, 0.275], ["S", "4c", 0.0975, 0.25, 0.3933], ["S", "4c", 0.2351, 0.25, 0.6708], ["S", "4c", 0.4511, 0.25, 0.3826]], "relaxed_in": "r²SCAN", "starting_structure": "a calculated one from the Materials Project", "slab": {"atoms": 48, "thickness_A": 20.5, "surface_cell": {"a": 3.9, "b": 12.78, "gamma": 90.0}}}, "values": {"surface_energy_J_per_m2": 0.78, "ionisation_energy_eV": 3.98, "electron_affinity_eV": 3.82, "ionisation_energy_hse06_eV": 5.33, "electron_affinity_hse06_eV": 3.82, "work_function_eV": 3.82, "gap_at_face_eV": 0.0, "tensile_surface_stress_averaged_over_directions_N_per_m": 0.0, "outer_atoms_move_out_from_slab_middle_A": {"S": -0.33}, "moment_within_spheres_of_topmost_atoms_μB": {"Eu": 6.82}, "their_moment_within_spheres_in_the_crystal_μB": {"Eu": 6.83}}, "ground_state": {"method": "r²SCAN", "program": "our DFT code", "energy_above_hull_meV_per_atom": 0, "magnetic_order_without_the_4f_moments_of_Dy": "antiferromagnetic", "kind_of_order_is_decided_in_this_method": false}, "notes_on_the_results": {"notes": ["The slab has next to no gap. That may be because its faces have states of their own, but also because its d or f electrons have filled other orbitals than in the crystal, so all its values are doubtful.", "The band edges in HSE06 rest on its gap for the crystal, of 1.51 eV. With divalent europium this gap depends on the code: VASP's is usually about 0.3 eV narrower than our DFT code's.", "HSE06 was run on a mesh that is coarse for a slab with no gap, so its band edges are less sure.", "The remaining notes are on the crystal's structure and ground state.", "The magnetic order is undecided, since the lowest states are too close to rank with confidence."]}, "run_times": {"this_property": ["The learned potential PET-OMat, first guess at the structure, which DFT may not use (24 atoms): 11 s on 4 vCPUs (AMD EPYC).", "The learned potential PET-OMat, screening and relaxations of candidate slabs, 4 runs: from 35 s (at most 96 atoms, 1 face) to 7.2 min (at most 96 atoms, 13 faces) on 16 vCPUs, summing to 11 min.", "Our DFT code, r²SCAN relaxation in a fixed cell, 6 runs (spin-polarised, cell with vacuum): from 97 s (24 atoms, 12 k-points, 4 steps) to 6.6 min (48 atoms, 12 k-points, 9 steps) on 16 vCPUs (Intel Xeon), summing to 22 min.", "Our DFT code, r²SCAN single point, 10 runs (spin-polarised): from 38 s (24 atoms, 12 k-points, cell with vacuum) to 5.5 min (48 atoms, 84 k-points, cell with vacuum) on 16 vCPUs (Intel Xeon), summing to 23 min.", "Our DFT code, r²SCAN single point with band energies, 3 runs (spin-polarised): from 35 s (24 atoms, 48 k-points, bands at 1 k-point) to 8.7 min (48 atoms, 84 k-points, bands at 21 k-points, cell with vacuum) on 16 vCPUs (Intel Xeon), summing to 14 min.", "Our DFT code, r²SCAN single point with band energies (24 atoms, 12 k-points, bands at 1 k-point, spin-polarised): 41 s on 4 vCPUs (Intel Xeon).", "Our DFT code, HSE06 single point with band energies (24 atoms, 12 k-points, bands at 2 k-points, spin-polarised): 8.3 min on 16 vCPUs (Intel Xeon).", "Our DFT code, HSE06 single point, 2 runs (24 atoms, spin-polarised, cell with vacuum): 52 min (10 k-points) and 75 min (12 k-points) on 16 vCPUs (Intel Xeon).", "Together these used 55 vCPU-hours.", "These runs were for 3 cuts of its faces together."]}}